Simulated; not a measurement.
{"reaction": "Zr(NHMe)(NMe2)3 → Zr(NMe2)3 + NHMe", "what": "Loss of NHMe from tris(dimethylamido)(methylamido)zirconium as a radical, in the gas", "ligands": {"NHMe": "methylamido", "NMe2": "dimethylamido"}, "about": "Each species is calculated as one uncharged molecule in vacuum, in its lowest form found, whatever its form in a real solid, liquid or vapour. Molecules are chosen to fill series, and some have never been made.", "series": ["Loss of NHMe from M(NHMe)(NMe2)3 as a radical, in the gas", "Loss of X from Zr(NMe2)3X as a radical, in the gas", "Loss of NHMe from Zr(NHMe)Z3 as a radical, in the gas"], "method": {"program": "The DFT code, in Gaussian basis sets, with all electrons and scalar relativity (X2C).", "structures": "Shapes, conformers and spins were searched with the learned potential OrbMol-v2. The lowest few of each spin were then relaxed in PBE0-D3(BJ), which also gave the harmonic vibrations. That used x2c-TZVPPall on C and H, and the energies' basis on other atoms.", "energies": "Single points on those structures, each with a search for lower electronic states, in x2c-TZVPPall (quadruple zeta from K on) with added diffuse functions, and with no counterpoise correction. Open shells are unrestricted, and so is a singlet where that lowers it. Each species has the spin that is lowest in ωB97M-V, which is the main method. ωB97M(2) is a double hybrid. Its second-order term can fail badly for a partly filled d shell, above all in the first row.", "CCSD(T)": "On restricted Hartree–Fock orbitals, in x2c-TZVPPall, plus MP2's change on going to x2c-QZVPPall with added diffuse functions. Hf to Hg instead have cc-pwCVTZ-PP and cc-pwCVQZ-PP, with core potentials. The valence is correlated, with any shells just under it, and the rest is frozen. It isn't extrapolated to a complete basis.", "thermal_terms": "An ideal gas at 1 bar, of rigid rotors with PBE0-D3(BJ)'s unscaled harmonic vibrations. The entropy of modes under about 100 cm⁻¹ is damped by Grimme's formula. Only one conformer counts, so entropies and free energies of floppy molecules are rough. All the methods share these terms, and the spin–orbit shift.", "charges_and_bond_orders": "Intrinsic charges and spin populations come from the DFT code's own form of intrinsic atomic orbitals, and bond orders are Wiberg–Mayer indices in similar orbitals.", "spin_orbit_coupling": "Its shift is that of self-consistent two-component PBE0, in a triple-zeta basis with spin–orbit core potentials on heavy atoms. A light degenerate radical has its first-order lowering instead, and a free F, Cl or Br atom has its hydride's shift plus that lowering (an atom's from the DFT code's built-in PBE atom)."}, "check_against_measurements": "This reaction counts as unchecked, as the check had too few cases like it. On 30 measured transition metals' bond enthalpies (nearly all to F, Cl or methyl, and none of them to Zr or Hf), ωB97M-V is off by a mean of 18 kJ/mol (4.8%), and passes the marks that were set beforehand.", "check_of_the_search": "Of 139 random reactions that were searched again, with 2.5 times the effort and other random starts, 0 of 263 species and 2 of 32 saddles came out over 4 kJ/mol lower. The largest fall in a barrier was 41 kJ/mol (13%). The reaction enthalpies moved by a mean of 0.1 kJ/mol (0.04%). That leaves out 1 whose repeat hadn't ended.", "products_less_reactants": {"enthalpy_at_298_K_kJ_per_mol": {"ωB97M-V": 388.2, "PBE0-D3(BJ)": 370.3, "r²SCAN-D4": 360.0, "ωB97M(2)": 388.6, "CCSD(T)": 386.2}, "agreement": "The 5 values agree on its sign. They span 29 kJ/mol, or 7% of ωB97M-V's.", "its_parts_kJ_per_mol": {"ωB97M-V electronic energy": 397.7, "spin–orbit shift": 0.0, "PBE0-D3(BJ) zero-point energy": -10.1, "heating to 298 K": 0.7}, "PBE0-D3(BJ)_entropy_at_298_K_J_per_mol_K": 162, "ωB97M-V_Gibbs_energy_at_1_bar_kJ_per_mol": {"298 K": 340, "500 K": 305, "700 K": 271}, "D3(BJ)_dispersion's_part_of_PBE0's_value_kJ_per_mol": 15.4}, "the_broken_bond_in_PBE0-D3(BJ)": {"ligand": "NHMe", "distances_Å": {"Zr–N": 2.052}, "bond_order": 0.99, "relaxed_force_constant_N_per_m": 277, "ligand's_intrinsic_charge_e": -0.35, "ligand's_Bader_charge_e": -0.6, "electronic_energy_to_part_the_unrelaxed_fragments_kJ_per_mol": 411, "their_relaxation_afterwards_kJ_per_mol": {"the rest": -28, "the ligand": -3}}, "ceilings_on_the_rate": {"method": "A rough ceiling, as no path was searched: the equilibrium constant, times the rate at which the two products would rejoin if every collision of hard spheres 5 Å across did so, and at most kT/h. A barrier to rejoining, a change of spin or the need to line up makes the real rate lower, perhaps by powers of ten. It's the forward rate alone, in the high-pressure limit, so a small molecule at a reactor's pressure can be far slower, and a surface far faster. The rates aren't checked against measurements, and an error of 10 kJ/mol changes one 8-fold at 300 °C. The methods share their entropies, whose error can be tenfold too, and isn't in the spread.", "200 °C": {"log10_of_the_rate_per_s": {"ωB97M-V": -24.3, "PBE0-D3(BJ)": -22.4, "r²SCAN-D4": -21.2, "ωB97M(2)": -24.4, "CCSD(T)": -24.1}, "spread_across_methods_in_powers_of_ten": 3.2, "in_ωB97M-V": {"set_by": "the products' parting", "ΔH_kJ_per_mol": 386, "log10_of_the_prefactor_of_exp(−ΔH/RT)_per_s": 18.3}}, "300 °C": {"log10_of_the_rate_per_s": {"ωB97M-V": -16.8, "PBE0-D3(BJ)": -15.2, "r²SCAN-D4": -14.3, "ωB97M(2)": -16.9, "CCSD(T)": -16.7}, "spread_across_methods_in_powers_of_ten": 2.6, "in_ωB97M-V": {"set_by": "the products' parting", "ΔH_kJ_per_mol": 385, "log10_of_the_prefactor_of_exp(−ΔH/RT)_per_s": 18.3}}, "400 °C": {"log10_of_the_rate_per_s": {"ωB97M-V": -11.6, "PBE0-D3(BJ)": -10.2, "r²SCAN-D4": -9.4, "ωB97M(2)": -11.6, "CCSD(T)": -11.4}, "spread_across_methods_in_powers_of_ten": 2.2, "in_ωB97M-V": {"set_by": "the products' parting", "ΔH_kJ_per_mol": 384, "log10_of_the_prefactor_of_exp(−ΔH/RT)_per_s": 18.2}}}, "species": [{"species": "Zr(NHMe)(NMe2)3", "name": "tris(dimethylamido)(methylamido)zirconium", "formula": "C7H22N4Zr", "spin": "singlet", "starts_relaxed": {"by the learned potential": 32, "by DFT, until clearly higher": 2}, "in_PBE0-D3(BJ)": {"bonds_to_the_centre": [{"ligand": "NHMe", "count": 1, "distances_Å": {"Zr–N": 2.052}, "bond_order": 0.99, "relaxed_force_constant_N_per_m": 277, "ligand's_intrinsic_charge_e": -0.35}, {"ligand": "NMe2", "count": 1, "distances_Å": {"Zr–N": 2.058}, "bond_order": 0.91, "relaxed_force_constant_N_per_m": 264, "ligand's_intrinsic_charge_e": -0.37}, {"ligand": "NMe2", "count": 2, "distances_Å": {"Zr–N": 2.044}, "bond_order": 0.96, "relaxed_force_constant_N_per_m": 274, "ligand's_intrinsic_charge_e": -0.33}], "angles_degrees": {"N–Zr–N": [108, 110, 111]}, "centre's_charge_e": {"intrinsic": 1.4, "Bader": 2.4}, "dipole_moment_D": 0.4, "highest_filled_level_eV": -5.66, "orbital_gap_eV": 5.35, "zero_point_energy_kJ_per_mol": 778.1, "entropy_at_298_K_J_per_mol_K": 609, "strongest_harmonic_infrared_bands_[cm⁻¹,km/mol]": [[539, 187], [982, 375], [1288, 159], [2959, 647], [2991, 325]], "atoms_Å": "Zr 0.000 0.000 0.000; C 2.070 -2.323 -0.624; N 1.797 -0.977 -0.170; H 1.147 -2.792 -0.978; H 2.467 -2.969 0.168; H 2.780 -2.349 -1.460; H 2.640 -0.534 0.173; C -1.946 -2.189 -0.767; N -1.505 -1.364 0.330; C -2.243 -1.624 1.536; H -1.797 -3.260 -0.565; H -1.394 -1.950 -1.683; H -3.014 -2.045 -0.988; H -3.321 -1.440 1.405; H -2.134 -2.668 1.868; H -1.899 -0.981 2.349; C 0.452 0.826 2.806; N 0.104 1.368 1.516; C -0.107 2.789 1.546; H 1.371 1.275 3.209; H -0.344 0.981 3.550; H 0.628 -0.255 2.743; H -0.369 3.158 0.552; H 0.792 3.330 1.876; H -0.920 3.067 2.233; C 0.421 1.128 -2.957; N -0.372 0.958 -1.770; C -1.698 1.511 -1.907; H -0.045 0.651 -3.833; H 0.558 2.190 -3.208; H 1.409 0.685 -2.820; H -1.676 2.596 -2.083; H -2.253 1.055 -2.741; H -2.289 1.342 -0.999"}}, {"species": "Zr(NMe2)3", "name": "tris(dimethylamido)zirconium", "formula": "C6H18N3Zr", "spin": "doublet", "⟨S²⟩_in_ωB97M-V": 0.752, "starts_relaxed": {"by the learned potential": 32, "by DFT, until clearly higher": 1}, "in_PBE0-D3(BJ)": {"bonds_to_the_centre": [{"ligand": "NMe2", "count": 3, "distances_Å": {"Zr–N": 2.038}, "bond_order": 1.01, "relaxed_force_constant_N_per_m": 280, "ligand's_intrinsic_charge_e": -0.32}], "angles_degrees": {"N–Zr–N": [120]}, "centre's_charge_e": {"intrinsic": 0.97, "Bader": 1.82}, "centre's_intrinsic_spin_population": 1.06, "dipole_moment_D": 0.15, "highest_filled_level_eV": -3.89, "orbital_gap_eV": 3.01, "zero_point_energy_kJ_per_mol": 639.4, "entropy_at_298_K_J_per_mol_K": 526, "strongest_harmonic_infrared_bands_[cm⁻¹,km/mol]": [[549, 135], [982, 383], [1288, 153], [2968, 727], [3006, 228]], "atoms_Å": "Zr 0.000 0.000 0.000; C 1.768 2.464 -0.883; N 0.737 1.900 -0.054; C 0.171 2.877 0.843; H 2.158 1.722 -1.584; H 1.389 3.305 -1.481; H 2.613 2.841 -0.289; H 0.935 3.313 1.503; H -0.584 2.424 1.495; H -0.311 3.705 0.303; C -2.217 -1.719 1.071; N -1.838 -0.353 0.808; C -2.877 0.574 1.168; H -1.401 -2.409 0.830; H -3.095 -2.025 0.484; H -2.457 -1.877 2.132; H -3.108 0.536 2.243; H -2.591 1.600 0.924; H -3.810 0.362 0.627; C 2.380 -1.300 -1.291; N 0.989 -1.499 -0.965; C 0.509 -2.780 -1.409; H 2.557 -1.315 -2.376; H 3.017 -2.074 -0.840; H 2.740 -0.338 -0.911; H -0.555 -2.899 -1.192; H 0.632 -2.901 -2.495; H 1.046 -3.610 -0.926"}}, {"species": "NHMe", "name": "methylaminyl radical", "formula": "CH4N", "smiles": "C[NH]", "spin": "doublet", "⟨S²⟩_in_ωB97M-V": 0.754}], "run_times": ["search over shapes, conformers and spins, with the learned potential OrbMol-v2, 3 runs (6 to 34 atoms): 15 to 424 s each on 4 vCPUs (AMD EPYC).", "PBE0-D3(BJ) relaxations and vibrations, in the DFT code, 2 runs (28 to 34 atoms): 262 to 720 s each on 16 vCPUs (AMD EPYC).", "single points in four functionals, with PBE0's charges and bond orders, in the DFT code, 2 runs (28 to 34 atoms): 202 to 281 s each on 16 vCPUs (AMD EPYC).", "PBE0-D3(BJ) relaxations and vibrations, in the DFT code (6 atoms): 23 s on 4 vCPUs (AMD EPYC).", "single points in four functionals, with PBE0's charges and bond orders, in the DFT code (6 atoms): 20 s on 4 vCPUs (AMD EPYC).", "PBE0 single points without and with spin–orbit coupling, in the DFT code (34 atoms): 35 s on 16 vCPUs (AMD EPYC).", "CCSD(T) in a triple-zeta basis, and MP2 in a quadruple-zeta one, in the DFT code, 2 runs (28 to 34 atoms): 68 to 113 s each on one H200.", "PBE0 single points without and with spin–orbit coupling, in the DFT code (28 atoms): 133 s on 8 vCPUs (AMD EPYC).", "PBE0 single points without and with spin–orbit coupling, in the DFT code (6 atoms): 8 s on 4 vCPUs (AMD EPYC).", "CCSD(T) in a triple-zeta basis, and MP2 in a quadruple-zeta one, in the DFT code (6 atoms): 11 s on 4 vCPUs (AMD EPYC).", "PBE0-D3(BJ) single points of the two unrelaxed fragments, in the DFT code (28 atoms): 45 s on 8 vCPUs (AMD EPYC)."]}